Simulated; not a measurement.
{"formula": "CoNi4Pt7", "space_group": "P-1", "property": "magnetic ground state among collinear orders", "method": {"name": "r²SCAN", "program": "dft", "known_error": "On metals of V to Ni other than oxides and halides in our tests, it told rightly whether a magnet has a net moment or is an antiferromagnet in 82 of 96, made strong magnets' net moments 14% too large on average, and gave moments to 13 of 22 that have no magnetic order. Its competing phases and elements may have used any of our builds. Put on one zero, their energies agreed within 0.13 meV per atom in nine of ten, but about one magnetic run in fifty ended in another state."}, "notes": ["The moments are spins alone, and a site's is that within a sphere whose radius is about 0.4 of its atom's shortest bond.", "A label such as Ni1 counts that element's sites, in the structure's order.", "The values with spin–orbit coupling rest on a further run, with no atom moved and the spins started along c. All the others leave it out.", "Moments that are too large can reverse the polarisation's sign, as they do in iron.", "r²SCAN puts the magnetic metals Cr, Fe and Co too low in energy beside many of their compounds, so one that has been made can seem unstable, most of all where that element is among its competing phases.", "In our tests r²SCAN made most magnetic metals' net moments too large, a few by over half. A weak moment can be several times too large, and even a large one may not be real."], "caution": "Some of these results are doubtful; see the notes after them.", "structure": {"cell": {"a": 4.676, "b": 5.344, "c": 7.074, "alpha": 78, "beta": 71.4, "gamma": 89.35}, "sites": [["Co", "1a", 0, 0, 0], ["Ni", "2i", 0.1684, 0.4157, 0.3351], ["Ni", "2i", 0.336, 0.8357, 0.6667], ["Pt", "1c", 0, 0.5, 0], ["Pt", "2i", 0.1659, 0.9165, 0.3405], ["Pt", "2i", 0.3232, 0.3342, 0.6631], ["Pt", "2i", 0.4931, 0.7506, 0.998]], "relaxed_in": "r²SCAN", "starting_structure": "a calculated one from the Alexandria database"}, "values": {"magnetic_order": "ferromagnetic", "kind_of_order_is_decided_in_this_method": true, "net_moment_μB_per_formula_unit": 8.15, "magnetisation_T": 0.58, "site_moments_μB": {"Co": 2.17, "Ni1": 0.95, "Ni2": 0.99, "Pt1": 0.34, "Pt2": 0.41, "Pt3": 0.41, "Pt4": 0.31}, "spin_polarisation_at_fermi_level_percent": -60, "with_spin_orbit": {"sizes_of_spin_moments_μB": {"Co": 2.16, "Ni": 0.94, "Pt": {"from": 0.28, "to": 0.38}}, "net_spin_moment_μB_per_formula_unit": 7.79}, "without_it_on_the_same_k_points": {"sizes_of_spin_moments_μB": {"Co": 2.17, "Ni": 0.98, "Pt": {"from": 0.3, "to": 0.42}}, "net_spin_moment_μB_per_formula_unit": 8.15}, "list_of_orders": [{"order": "parallel spins", "energy_meV_per_magnetic_atom": 0}, {"order": "spins opposed in all of the Ni2–Ni2 pairs at 2.65 Å, none of the Ni1–Ni2 pairs at 2.66 Å, all of the Ni1–Ni1 pairs at 2.69 Å, none of the Co–Ni2 pairs at 2.70 Å and none of the Ni1–Ni2 pairs at 2.73 Å", "energy_meV_per_magnetic_atom": 54}, {"order": "Co opposed to Ni (spins opposed in none of the Ni2–Ni2 pairs at 2.65 Å, none of the Ni1–Ni2 pairs at 2.66 Å, none of the Ni1–Ni1 pairs at 2.69 Å, all of the Co–Ni2 pairs at 2.70 Å and none of the Ni1–Ni2 pairs at 2.73 Å)", "energy_meV_per_magnetic_atom": 65}]}, "ground_state": {"method": "r²SCAN", "program": "dft", "energy_above_hull_meV_per_atom": 45}, "notes_on_the_results": {"notes": ["By their coarse meshes of k-points, the list's energies can be several meV off.", "The polarisation is averaged over about 0.1 eV, and is negative since it favours the minority spin.", "This is the lowest state found from 35 collinear starts. The list's distances and energies, per Co or Ni atom, are from rougher runs with fewer k-points, on the structure relaxed from parallel spins. With the two compared states relaxed and with the full k-points, the best other state lies 54 meV per Co or Ni atom higher. The list leaves out further states, from +65 up."]}}